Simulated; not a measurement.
{"formula": "BaCuInF7", "space_group": "C2/c", "property": "vacancy", "of": {"defect": "F vacancy", "site": ["F", "8f", 0.116, 0.3848, 0.0101], "charge": 0}, "method": {"name": "r²SCAN supercell, relaxed in a fixed cell", "program": "dft", "known_error": "In 25 pure metals the vacancy's energy was 0.3 eV from the measured one on average and up to 1.1 eV off, and five vacancies other than O's in compounds with a gap were 0.2 to 1.1 eV too low; no alloy or metallic compound was checked, and of magnetic compounds only two oxides, whose O vacancies were 0.3 and 0.9 eV too high."}, "notes": ["It is in an antiferromagnetic supercell of 120 atoms that repeats every 12.3 Å.", "In the compound the chemical potential of F is at most its element's, and wherever it is lower, the vacancy costs less by as much.", "Only the neutral defect was calculated, though in a crystal with a gap a charged one may cost less.", "An element's sites are numbered in the order in which the structure lists them.", "The remaining notes are on the crystal's structure and ground state.", "r²SCAN can choose the wrong magnetic order, or give one to a crystal that really has none."], "caution": "The crystal's structure or ground state is in some doubt; see the notes after the results.", "values": {"formation_energy_with_its_atom_put_in_its_element_eV": 4.16, "the_same_with_no_atom_moved_eV": 4.57, "element_as": "F₂ molecules", "change_of_net_moment_muB": null}, "structure": {"cell": {"a": 9.583, "b": 9.581, "c": 7.747, "beta": 126.76}, "sites": [["Ba", "4e", 0, 0.3882, 0.25], ["Cu", "4c", 0.25, 0.25, 0], ["In", "4a", 0, 0, 0], ["F", "4e", 0, 0.9019, 0.25], ["F", "8f", 0.116, 0.3848, 0.0101], ["F", "8f", 0.1428, 0.1532, 0.4962], ["F", "8f", 0.2255, 0.1233, 0.1797]], "relaxed_in": "r²SCAN", "starting_structure": "a calculated one from the Materials Project"}, "ground_state": {"method": "r²SCAN", "program": "dft", "energy_above_hull_meV_per_atom": 9, "magnetic_order": "antiferromagnetic", "kind_of_order_is_decided_in_this_method": false}, "notes_on_the_results": {"notes": ["Of the sites that DFT relaxed, the cheapest is F2.", "Relaxing moves the nearest atom, Cu, by 0.05 Å outwards.", "It has a net moment of 1.23 μB. This cell's electrons don't divide between the spins in whole numbers, as a lone defect's would, so its moment is unsure. The crystal's gap in r²SCAN is 2.21 eV, and the vacancy leaves 9.0 electrons in it, about 1.1 eV above the valence band (from 0.9 to 1.4 eV in this cell), and 1.0 electrons in levels about 0.1 eV under the conduction band. In so small a cell, the vacancy's energy can lie 0.5 eV from a lone one's.", "A learned potential (PET-OMat) gave DFT its first guesses, and found no other low minimum by pushing the atoms around this vacancy. From the undistorted crystal, DFT reached the same energy. Also relaxed: F4 from its first guess, 0.03 eV higher (its largest move is In's 0.73 Å, its shortest new contact is F–In at 2.29 Å and its highest filled level lies about 2.1 eV above the valence band); F4 from the undistorted crystal, 0.10 eV higher (its largest move is Cu's 0.28 Å and its highest filled level lies about 1.3 eV above the valence band); F3 from its first guess, 0.36 eV higher (its largest move is F's 0.92 Å, its shortest new contact is F–In at 2.23 Å and its highest filled level lies about 2.2 eV above the valence band); F1 from the undistorted crystal, 0.40 eV higher; F1 from its first guess, 0.54 eV higher; F3 from the undistorted crystal, 0.78 eV higher.", "The remaining notes are on the crystal's structure and ground state.", "The magnetic order is undecided, since the lowest states are too close to rank with confidence.", "The gap depends on the order: in r²SCAN and on the same k-points, another state, with a net moment of 1.0 μB per formula unit, has a gap that is 0.13 eV narrower.", "Without a U, the gap in r²SCAN of a compound with moments on an open d shell can be several times too narrow."]}, "run_times": {"this_property": ["The learned potential PET-OMat, relaxations of a supercell with a vacancy (119 atoms, 4 defect positions): 4.3 min on 16 vCPUs (AMD EPYC).", "r²SCAN relaxation in a fixed cell, 9 runs (4 k-points, spin-polarised): from 96 s (120 atoms, 5 steps) to 3.6 min (119 atoms, 12 steps) on 16 vCPUs (AMD EPYC), summing to 21 min.", "r²SCAN single point, 19 runs (spin-polarised): from 11 s (40 atoms, 12 k-points) to 3.9 min (119 atoms, 12 k-points) on 16 vCPUs (AMD EPYC), summing to 29 min.", "Together these used 14 vCPU-hours.", "Its runs, timed or not, include those on the perfect crystal, but not any shared ones behind its element's energy."]}}